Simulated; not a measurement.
{"formula": "YBi(PO4)2", "space_group": "I-4m2", "property": "point defect", "of": {"defect": "Pb on Bi's site"}, "method": {"name": "r²SCAN supercell at one k-point, searched from several starting structures in PBEsol, relaxed in VASP, given its energies by single points in our DFT code, corrected for its size, and set against HSE06's band edges", "program": "VASP 6.6.1 for the supercells' structures, with our DFT code for their energies, our DFT code for the band edges and the permittivity, and pydefect 0.10.1 for the correction", "known_error": "Twenty-four acceptors' levels were 0.26 eV from measured ones on average, and mostly too deep; formation energies were 0.5 eV off for Schottky and Frenkel pairs, nearly all in halides, and a like calculation of neutral oxygen vacancies was 0.8 eV off. All those tests but the oxygen vacancies' had VASP's energies for the supercells, and not our DFT code's. The cells weren't relaxed again in our DFT code, which would usually change the energies only slightly. A capture's relaxation and emission peak are more sensitive to that."}, "notes": ["Charges from +1 to −1 were calculated, in a supercell of 72 atoms whose images lie 9.9 Å apart. There, at one mean-value k-point, away from Γ, VASP relaxed nine defect structures with PBEsol, and then, with r²SCAN, the best at each charge that the defect held. A relaxation stops, often at its first step in the second functional, once it is predicted to gain under 4 meV more in the first or 8 meV in the second, and that gain is counted. One that runs out of steps may have up to 50 meV left. The size correction (after Kumagai and Oba) uses a static permittivity of 13.4 to 16.6 by axis.", "Spin–orbit coupling is left out, and could move a level in the 6p shell of Pb by half an eV or more, though hardly one in its 6s shell.", "The remaining notes are on the crystal's structure and ground state.", "With spin–orbit coupling a gap in r²SCAN is usually too narrow, so it needn't be nearer the real one than the gap without."], "caution": "Some of these results are doubtful; see the notes after them.", "structure": {"cell": {"a": 7.015, "c": 6.11}, "sites": [["Y", "2a", 0, 0, 0], ["Bi", "2c", 0, 0.5, 0.25], ["P", "2b", 0, 0, 0.5], ["P", "2d", 0, 0.5, 0.75], ["O", "8i", 0.1696, 0, 0.6606], ["O", "8i", 0.3247, 0, 0.0966]], "relaxed_in": "r²SCAN", "starting_structure": "a calculated one, made by putting other elements into a structure from the Materials Project or the Crystallography Open Database and relaxing it with the learned potential PET-OMat"}, "values": {"host_band_gap_eV": 6.24, "stable_charges": [1, 0, -1], "transition_levels": [{"charges": "+1/0", "above_valence_band_eV": 1.35, "below_conduction_band_eV": 4.89}, {"charges": "0/-1", "above_valence_band_eV": 1.48, "below_conduction_band_eV": 4.76}], "formation_energy_with_fermi_level_at_valence_band_top_eV": {"+1": 0.02, "0": 1.37, "-1": 2.86}, "formation_energy_with_fermi_level_in_mid_gap_eV": -0.27, "growth_for_these_energies": {"favours_the_defect": "most", "chemical_potentials_from_elements_at_0_K_eV": {"Pb": -2.23, "Bi": -2.43}, "in_equilibrium_with": ["the phases into which the crystal would decompose, in its place", "O₂ gas at 1000 K and 1 bar", "solid BiPO₄ from the Materials Project", "solid Pb₂P₂O₇ from the Materials Project"]}, "unpaired_electrons": {"+1": 0, "0": 1, "-1": 0}, "capture_of_a_carrier": {"charge_before": 0, "captures": "electron", "zero_phonon_line_eV": 4.76, "relaxation_energy_eV": 1.05, "mean_phonon_energy_meV": 77, "huang_rhys_factor": null, "classical_barrier_to_nonradiative_capture_eV": null, "emission_peak_if_radiative_eV": 3.71, "emission_width_at_300_K_eV": 0.71}}, "ground_state": {"method": "r²SCAN", "program": "our DFT code", "energy_above_hull_meV_per_atom": 22, "magnetic_order": "none"}, "notes_on_the_results": {"notes": ["Aligned by the mean electrostatic potential, HSE06's valence-band top lies 0.58 eV below r²SCAN's, and its conduction-band bottom 0.23 eV above r²SCAN's, whose gap is 5.43 eV with the supercell's settings. These values leave out spin–orbit coupling, which narrows the ground state's gap by 1.26 eV. Unless it is said below, a deep level stays put while those edges move, so its depth changes by that edge's shift.", "The formation energies and levels are from single points in our DFT code with r²SCAN, at the same k-point, on the structures that VASP relaxed: the perfect cell's and the defect's at charges of +1, 0 and −1. The elements' energies are our DFT code's too, as the chemical potentials are. The structures, the spins, the orbitals that decide which states count and the relaxation that follows a capture are VASP's. So are r²SCAN's own gap and band edges above, and the energy by which the perfect crystal traps a carrier, which therefore compares only roughly with the energies here.", "At a charge of −1, it has 8 O at 2.46 to 2.56 Å, where Bi had 8 O at 2.38 to 2.45 Å. At a charge of 0, with one unpaired electron and 36% of the atoms' spin on one Pb, it has 8 O at 2.38 to 2.44 Å, where Bi had 8 O at 2.38 to 2.45 Å. At a charge of +1, it has 8 O at 2.30 to 2.34 Å, where Bi had 8 O at 2.38 to 2.45 Å.", "These energies put the crystal 22 meV per atom above its competing phases of other formulas, which is within the functional's error, so it is taken as level with them, which narrows the chemical potentials' range or fixes them.", "At a charge of 0 the defect can capture an electron from the conduction-band bottom, which frees 4.76 eV. The atoms then move, by 2.0 amu^½ Å in mass-weighted distance, and give 1.05 eV to phonons, so the emission peaks at 3.71 eV. Of that relaxation, 0.44 eV is the correction for the cell's size, mostly for the ions' polarisation beyond it. The motion and its forces are only those within the cell. By the forces that set off that motion, the phonons' mean energy is 77 meV. That makes the band 0.67 eV wide at half its height in the cold, and 0.71 eV at 300 K. The classical barrier to capture and the Huang–Rhys factor are too sensitive to the small forces that were left on the initial structure to be given. Any error in HSE06's gap passes into these energies. Stiff modes rule the phonons' mean energy, so a Huang–Rhys factor made from it would be a lower bound. The electron is taken from its band's edge, though by this method it first traps itself in this crystal, by 0.95 eV, which would lower the zero-phonon line by as much. In our tests in GaN, this method's emission peaks were 0.15 to 0.9 eV too low.", "O₂ is taken as no richer than at 1000 K and 1 bar, and all else is at 0 K. With the Fermi level less than 3.39 eV below the conduction-band bottom its energy is below zero, so it would form until it had pushed the Fermi level back.", "The charge 0 is stable by only 0.06 eV, which is within this method's error, so it may not be stable at all. Only the nearest neighbours are listed, so longer bonds may be left out. In such a compound of Bi, HSE06's gap may be too wide as well as too narrow, and the levels' depths err with it. The edges' error also passes into the formation energies of charged states, and of those with a shallow or localised carrier.", "The remaining notes are on the crystal's structure and ground state.", "Without spin–orbit coupling, a wide gap in r²SCAN of an oxide of Bi is typically within about 10% of the measured edge of absorption."]}, "run_times": {"this_property": ["Our DFT code, r²SCAN single point, 5 runs: from 8 s (12 atoms, 4×4×4 k-mesh) to 35 s (72 atoms, 1 k-point, spin-polarised) on 4 vCPUs, summing to 1.8 min.", "Our DFT code, HSE06 single point with band energies (12 atoms, 32 k-points, bands at 2 k-points): 12 s on 16 vCPUs (AMD EPYC).", "Our DFT code, r²SCAN single point with band energies (12 atoms, 5×5×5 k-mesh, bands at 4 k-points): 9 s on 4 vCPUs (Intel Xeon).", "Our DFT code, r²SCAN DFPT Γ-point phonons, permittivity and Born charges with their ground state (12 atoms, 4×4×4 k-mesh, further k-points of its own for the field's response): 21 s on 16 vCPUs (AMD EPYC).", "pydefect, finite-size charge corrections, 10 runs: 2 s each on 4 vCPUs (AMD EPYC), summing to 20 s.", "Its runs, timed or not, include those on the perfect crystal, and any on an element, but not those behind its hull of competing phases."]}}